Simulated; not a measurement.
{"material": "amorphous Sb₃₄As₂₃Se₄₃", "family": "selector and phase-change alloys", "design": {"base": "Se", "second": "Sb", "second_percent": 34, "third": "As", "third_percent": 23, "fourth": null, "fourth_percent": 0}, "nominal_atomic_percent": {"As": 23.0, "Sb": 34.0, "Se": 43.0}, "method": "One cell of this glass, which learned potentials quenched from the melt and DFT then relaxed. One cell's values scatter about the glass's. The melts were cooled under a load, which was chosen to bring six trial glasses near their measured densities. So fast a quench leaves more disorder than a real glass has, and the composition may really crystallise or unmix. VASP then calculated the cells in r²SCAN+rVV10 at one k-point, without spin. A cell counts as relaxed if no force is over 0.15 eV/Å. A learned potential proposes how the ions follow a strain or a field, and directions in which it slides are pinned. That can leave one cell's modulus a fifth too high. The moduli are Voigt's averages, an upper bound. Neighbours are counted within 0.4 Å of the sum of their covalent radii but not across four-membered rings, and their means are over the atoms. The mean bond length averages each kind of bond's median. The formation energy is from the elements' crystals and molecules, whose runs had their own cutoff and k-meshes, with no correction. The electrons' responses are plain r²SCAN's. The spectrum is of independent electrons on a finer mesh, with the empty bands raised by HSE06's shift. Tauc's line is fitted where α is 100,000 to 400,000 per cm. The index is at 1550 nm, from that spectrum alone. The index leaves out the defects' absorption, below the Tauc gap or under 0.25 eV in r²SCAN. A nearly gapless cell's index can be a fifth from the others'.", "check_against_measurements": {"summary": "Against measurements on chalcogenide films and glasses, this method's mean error, and its root-mean-square error in a change, were: density 3% low and 4% (32 cases, and 1 with no value); Young's modulus 14% low and 20% (32 cases); index 7% high and 11% (18 cases); dielectric constant κ 4% high and 24% (8 cases, and 2 with no value); Tauc gap 22% low and 29% (27 cases). Over amorphous materials of all sorts, they were 1% high and 2% for 50 bond lengths, and 1% high and 13% for 53 coordination numbers. Between like materials the Tauc gap did no better than predicting no change. There were too few cases to judge dielectric constant κ. No formation energy or thermal conductivity was compared.", "properties": {"density": {"bar": "met", "least_change_taken_as_resolved": "10%"}, "Young's modulus": {"bar": "missed, with an error in a change of 20%, against a bar of 13% and 44% for predicting no change", "least_change_taken_as_resolved": "22%"}, "refractive index": {"bar": "missed, with an error in a change of 11%, against a bar of 3.5% and 22% for predicting no change", "least_change_taken_as_resolved": "13%"}, "mean bond length": {"bar": "missed, with an error in a change of 2.7% among films, against a bar of 2% and 22% for predicting no change", "least_change_taken_as_resolved": "4%"}, "mean coordination number": {"bar": "missed, with an error in a change of 13% (15% among films), against a bar of 10% and 69% for predicting no change", "least_change_taken_as_resolved": "17%"}}, "failed": {"Tauc gap, between like materials": "an error in a change of 29%, against a bar of 9% and 24% for predicting no change"}}, "atoms_in_the_cell": {"As": 23, "Sb": 35, "Se": 44}, "density_g_per_cm3": 5.159, "youngs_modulus_gpa": 20.77, "mean_coordination": 2.627, "mean_bond_length_angstrom": 2.616, "formation_energy_ev_per_atom": -0.07, "static_dielectric_constant": 21.424, "refractive_index": 3.696, "tauc_gap_ev": 0.957, "bulk_modulus_gpa": 15.577, "shear_modulus_gpa": 8.127, "electronic_dielectric_constant": 12.142, "hse06_gap_between_levels_at_gamma_ev": 0.863, "failures": [], "structure_from_the_learned_potential": {"cubic_cell_side_angstrom": 14.267, "positions_angstrom": {"As": [[0.019, 9.383, 13.734], [9.375, 4.965, 12.21], [10.873, 6.222, 10.777], [12.481, 8.269, 8.871], [12.146, 3.173, 11.894], [14.229, 3.226, 8.782], [13.973, 9.923, 10.037], [12.917, 12.843, 1.185], [8.485, 3.772, 10.319], [6.933, 2.45, 11.804], [3.028, 11.538, 5.312], [10.979, 12.534, 4.275], [3.393, 13.384, 6.911], [1.464, 10.311, 8.333], [7.607, 6.655, 12.217], [9.112, 13.669, 1.217], [8.898, 11.958, 2.976], [10.789, 12.213, 0.031], [14.21, 1.703, 6.731], [11.73, 0.076, 2.7], [8.971, 8.243, 13.564], [9.004, 6.439, 0.979], [1.087, 8.622, 11.636]], "Sb": [[6.382, 1.098, 5.41], [14.21, 6.166, 11.406], [13.35, 6.74, 5.646], [0.133, 10.438, 5.976], [3.554, 4.342, 4.583], [4.25, 8.3, 2.341], [2.591, 3.303, 11.954], [5.15, 10.138, 13.445], [6.304, 6.757, 8.727], [4.691, 0.19, 11.388], [11.594, 12.213, 8.698], [7.822, 5.056, 6.227], [0.952, 7.382, 1.087], [12.196, 11.364, 11.995], [5.378, 11.678, 3.886], [8.396, 10.553, 6.145], [4.94, 10.192, 8.379], [9.758, 7.298, 3.399], [6.546, 5.551, 0.203], [2.506, 1.38, 5.814], [14.131, 3.663, 2.95], [6.832, 13.456, 13.916], [10.535, 2.026, 10.057], [11.412, 5.349, 0.218], [5.333, 4.002, 8.83], [1.429, 12.977, 8.706], [10.331, 10.077, 1.644], [1.548, 12.767, 12.455], [8.973, 4.493, 3.654], [7.964, 12.99, 10.008], [10.475, 1.743, 5.913], [11.267, 1.4, 13.68], [9.119, 7.632, 9.192], [2.226, 0.417, 3.063], [4.941, 7.996, 6.473]], "Se": [[12.06, 9.4, 6.803], [9.912, 6.415, 7.06], [5.162, 4.372, 11.565], [11.17, 7.922, 12.483], [2.292, 5.496, 10.624], [3.411, 4.897, 7.498], [6.481, 8.789, 1.105], [11.126, 3.059, 1.411], [12.16, 6.758, 2.434], [7.425, 3.026, 14.096], [2.364, 3.553, 2.222], [1.656, 12.178, 3.485], [14.188, 2.156, 11.009], [2.733, 0.444, 13.568], [14.19, 6.76, 8.162], [6.501, 12.291, 6.168], [13.679, 13.648, 7.073], [7.018, 8.654, 5.01], [12.466, 13.594, 10.738], [11.24, 3.929, 4.753], [4.76, 12.092, 0.802], [3.348, 7.279, 0.118], [1.04, 8.256, 4.864], [7.578, 10.161, 8.597], [8.816, 0.334, 11.937], [9.514, 13.561, 7.914], [0.529, 4.534, 5.367], [5.879, 3.245, 4.01], [3.147, 1.747, 9.9], [6.12, 0.239, 9.061], [12.154, 10.555, 3.474], [4.854, 8.312, 10.235], [13.777, 1.024, 3.721], [8.403, 2.71, 7.223], [5.161, 14.206, 3.259], [5.234, 6.159, 3.401], [0.217, 5.342, 13.935], [1.765, 10.922, 0.095], [3.646, 12.037, 10.994], [13.663, 0.435, 14.108], [8.656, 0.897, 4.102], [7.419, 11.242, 12.689], [10.24, 10.666, 10.479], [11.903, 3.61, 8.319]]}}, "structure_relaxed_by_dft": {"cubic_cell_side_angstrom": 14.494, "positions_angstrom": {"As": [[0.042, 9.539, 13.916], [9.746, 4.954, 12.154], [11.037, 6.441, 10.704], [12.821, 8.556, 9.097], [12.518, 3.116, 12.053], [0.042, 3.373, 8.929], [14.211, 10.271, 10.28], [12.812, 12.817, 1.408], [8.826, 3.633, 10.352], [7.451, 2.115, 11.888], [2.751, 12.091, 5.272], [10.626, 12.433, 4.325], [3.288, 13.733, 7.062], [1.379, 10.679, 8.475], [7.816, 6.475, 12.177], [9.04, 13.838, 1.539], [8.536, 11.862, 2.908], [10.736, 12.373, 0.111], [14.443, 1.891, 6.855], [11.495, 14.242, 2.894], [8.955, 8.136, 13.647], [9.032, 6.29, 0.802], [1.077, 8.785, 11.793]], "Sb": [[6.505, 0.992, 5.353], [14.318, 6.355, 11.709], [13.781, 6.992, 5.883], [0.051, 10.812, 6.125], [4.17, 4.758, 4.446], [4.547, 8.285, 2.214], [2.587, 3.412, 12.175], [5.078, 10.355, 13.524], [6.594, 6.604, 9.016], [4.677, 0.184, 11.725], [11.725, 12.467, 8.926], [8.019, 4.954, 6.194], [1.109, 7.626, 1.029], [12.086, 11.424, 12.341], [5.238, 11.819, 4.039], [8.279, 10.777, 6.469], [4.888, 10.012, 8.679], [9.725, 7.21, 3.205], [6.659, 5.15, 14.222], [2.614, 1.678, 6.319], [0.248, 4.347, 3.197], [6.917, 13.512, 14.137], [10.993, 2.054, 10.094], [11.608, 5.485, 0.2], [5.335, 3.736, 9.244], [1.36, 13.35, 8.893], [10.157, 10.161, 1.587], [1.447, 12.883, 12.658], [9.226, 4.348, 3.637], [8.104, 13.11, 10.136], [10.698, 1.696, 5.956], [11.665, 1.389, 13.979], [9.329, 7.724, 8.936], [2.387, 1.077, 3.425], [5.137, 7.801, 6.78]], "Se": [[12.262, 9.606, 7.017], [10.151, 6.205, 6.999], [5.094, 4.437, 11.898], [11.198, 8.04, 12.55], [2.198, 5.675, 11.004], [3.634, 5.026, 8.019], [6.609, 8.989, 0.839], [11.628, 3.178, 1.406], [12.195, 6.971, 2.368], [7.967, 2.867, 14.13], [2.719, 4.38, 2.302], [1.462, 13.133, 3.585], [14.475, 2.072, 11.044], [2.563, 0.429, 13.662], [0.143, 7.151, 8.361], [6.252, 12.392, 6.383], [13.82, 14.128, 7.367], [7.088, 8.768, 5.309], [12.463, 13.701, 11.142], [11.464, 3.911, 4.832], [4.765, 12.294, 0.694], [3.472, 7.426, 0.001], [1.032, 8.695, 4.97], [7.486, 10.352, 8.917], [9.07, 0.317, 12.108], [9.657, 13.75, 8.027], [0.901, 4.894, 5.691], [6.028, 3.059, 3.765], [3.247, 1.857, 10.08], [6.164, 0.067, 9.332], [11.876, 10.473, 3.524], [5.156, 8.189, 10.543], [14.374, 1.821, 3.38], [8.572, 2.632, 7.244], [5.49, 14.253, 3.225], [5.889, 6.247, 3.096], [0.139, 5.582, 14.26], [1.781, 11.088, 0.101], [3.662, 12.306, 11.226], [13.853, 0.083, 0.086], [8.896, 0.81, 4.187], [7.351, 11.395, 12.656], [10.402, 10.752, 10.52], [12.209, 3.932, 8.636]]}}, "run_times": ["melt and quench on a learned NEP in LAMMPS, and an anneal on PET-MAD-S 1.6, 6 runs (98 to 102 atoms): 1,102 to 1,167 s each on 4 vCPUs (AMD EPYC).", "r²SCAN+rVV10 relaxation in VASP, 6 runs (98 to 102 atoms): 431 to 1,060 s each on 16 vCPUs (AMD EPYC, Intel Xeon).", "r²SCAN response to a field in VASP, 3 runs (98 to 102 atoms): 1,779 to 3,128 s each on 16 vCPUs (AMD EPYC).", "r²SCAN+rVV10 force constants in VASP, 3 runs (98 to 102 atoms): 443 to 846 s each on 16 vCPUs (AMD EPYC).", "r²SCAN+rVV10 elastic constants in VASP, 6 runs (98 to 102 atoms): 630 to 1,368 s each on 16 vCPUs (AMD EPYC).", "HSE06 levels in VASP, 4 runs (98 to 102 atoms): 158 to 191 s each on 16 vCPUs (AMD EPYC, Intel Xeon).", "r²SCAN optical spectrum in VASP, 4 runs (98 to 102 atoms): 406 to 783 s each on 16 vCPUs (AMD EPYC).", "r²SCAN response to a field in VASP, with no result: 90 s on 16 vCPUs (Intel Xeon)."]}